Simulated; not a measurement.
{"formula": "C6H4Cl2N2NiO", "space_group": "P2/c", "property": "electric field gradients and quadrupole couplings", "method": {"name": "r²SCAN+rVV10", "program": "our DFT code", "known_error": "In our tests on 74 crystals, none a known magnet or with a U, 83 quadrupole couplings lay typically 10% from the measured ones, but small ones can be far off, and in four salts with nearly degenerate d orbitals Fe's Mössbauer splittings were mostly 1.6 to 3 times too large."}, "notes": ["The gradients are for atoms at rest. Vzz is the tensor's principal value of largest size. A coupling is the size of eQVzz/h, for the isotope's tabulated quadrupole moment Q (Stone, IAEA, INDC(NDS)-0833, 2021). A site's number counts its element's sites in the structure's order.", "The gradient at Ni is less sure than the known error says. In our repeats of gradients over 0.3 × 10²¹ V/m² that passed our other checks, our DFT code's and VASP's sizes differed by over a quarter at 17 of 48 sites of Ni and 12 of 44 of Ir, against 4% of all others.", "The gradients are those of the magnetic state, whose order, uneven filling of the orbitals or slight distortion can give a site a gradient or an asymmetry that the structure's symmetry forbids. Where it makes a site's atoms differ, the largest is given. An NQR line leaves out the hyperfine field of that order, which would split it.", "Our tests had no ²H, and no ¹⁴N in a molecule. Where water or a CH₃, NH₃ or NH₄ group turns, a measured coupling is an average, and can be far smaller.", "The remaining notes are on the crystal's structure and ground state.", "Without a U, the gap in r²SCAN+rVV10 of a compound with moments on an open d shell can be several times too narrow.", "r²SCAN+rVV10 can choose the wrong magnetic order, or give one to a crystal that really has none."], "caution": "Some of these results are doubtful; see the notes after them.", "values": {"sites": {"Ni": {"Vzz_1e21_V_per_m2": 1.02, "asymmetry": 0.91, "isotope": "61Ni", "quadrupole_coupling_size_MHz": 4.01, "highest_NQR_line_MHz": 2.26}, "C1": {"Vzz_1e21_V_per_m2": -2.39, "asymmetry": 0.76}, "C2": {"Vzz_1e21_V_per_m2": 3.71, "asymmetry": 0.22}, "C3": {"Vzz_1e21_V_per_m2": 2.4, "asymmetry": 0.78}, "O": {"Vzz_1e21_V_per_m2": 19.7, "asymmetry": 0.33, "isotope": "17O", "quadrupole_coupling_size_MHz": 12.2, "highest_NQR_line_MHz": 3.58}, "N": {"Vzz_1e21_V_per_m2": 9.86, "asymmetry": 0.63, "isotope": "14N", "quadrupole_coupling_size_MHz": 4.87, "highest_NQR_line_MHz": 4.42}, "H1": {"Vzz_1e21_V_per_m2": 2.78, "asymmetry": 0.06, "isotope": "2H", "quadrupole_coupling_size_MHz": 0.192, "highest_NQR_line_MHz": 0.147}, "H2": {"Vzz_1e21_V_per_m2": 2.89, "asymmetry": 0.06, "isotope": "2H", "quadrupole_coupling_size_MHz": 0.2, "highest_NQR_line_MHz": 0.153}, "Cl": {"Vzz_1e21_V_per_m2": -10.6, "asymmetry": 0.36, "Vzz_axis": "at 89° to its shortest bond (to Ni)", "isotope": "35Cl", "quadrupole_coupling_size_MHz": 20.9, "highest_NQR_line_MHz": 10.7}}}, "structure": {"cell": {"a": 3.496, "b": 8.856, "c": 11.833, "beta": 95.26}, "sites": [["Ni", "2a", 0, 0, 0], ["C", "4g", 0.0283, 0.249, 0.1908], ["C", "4g", 0.0378, 0.4847, 0.6917], ["C", "4g", 0.0674, 0.3854, 0.131], ["O", "2e", 0, 0.02, 0.25], ["N", "4g", 0.0391, 0.1066, 0.157], ["H", "4g", 0.072, 0.3763, 0.6514], ["H", "4g", 0.1258, 0.3835, 0.043], ["Cl", "4g", 0.4848, 0.1646, 0.9375]], "relaxed_in": "r²SCAN+rVV10", "starting_structure": "a measured one from the Crystallography Open Database"}, "ground_state": {"method": "r²SCAN+rVV10", "program": "our DFT code", "energy_above_hull_meV_per_atom": 385, "magnetic_order": "antiferromagnetic"}, "notes_on_the_results": {"notes": ["By Löwdin's projections, Cl's p orbital along the axis of Vzz holds 1.97 electrons, and the two across it 1.82 each on average. These counts move charge from anions to cations, so they compare only between sites with like neighbours, and to about 0.03 electron. In our tests an imbalance of under 0.2 electron followed the gradient poorly.", "Where the asymmetry is near 1, Vzz's sign and axis say little."]}, "run_times": {"this_property": ["Our DFT code, r²SCAN+rVV10 single point with electric field gradients (32 atoms, 120 k-points, spin-polarised): 71 s on 16 vCPUs (AMD EPYC).", "Our DFT code, r²SCAN+rVV10 single point (32 atoms, 120 k-points, spin-polarised): 87 s on 16 vCPUs (AMD EPYC).", "Together these used 42 vCPU-minutes."]}}